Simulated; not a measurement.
{"formula": "TlFeNpO6", "space_group": "P-31c", "property": "refractive index and optical absorption", "method": {"name": "r²SCAN by independent particles, moved to HSE06's gap, without excitons, local fields, phonons or spin–orbit coupling", "program": "dft", "known_error": "We have no test on magnets, and in our tests on 54 other crystals with direct gaps over 1.2 eV, it missed the refractive index measured below the gap by 3% on average."}, "notes": ["Spin–orbit coupling, which is left out, splits a partly filled f shell, and may change the gap and this spectrum markedly.", "The onsets share the error of HSE06's gap. We have no test on such magnets, and in our tests on four magnetic dioxides of actinides HSE06 missed the measured gap by 0.3 eV on average.", "The remaining notes are on the crystal's structure and ground state.", "A partly filled 5f shell has several states in r²SCAN, and a calculation can end in one that is up to 0.1 eV per atom above the lowest, with another gap and another ranking of the magnetic orders.", "The ground state's moments on neptunium are the spins alone, without the orbital moments that spin–orbit coupling brings. The real moments on neptunium, and their order, may be quite different, or they may vanish.", "r²SCAN puts the filled 5f levels of neptunium too high and the empty ones too low, so the real gap may be much wider than r²SCAN's, as it was by 1.5 to 2 eV in our tests of three dioxides.", "With spin–orbit coupling a gap in r²SCAN is usually too narrow, so it needn't be nearer the real one than the gap without.", "r²SCAN can choose the wrong magnetic order, or give one to a crystal that really has none."], "caution": "Some of these results are doubtful; see the notes after them.", "values": {"refractive_index_at_long_wavelengths": 2.4, "electronic_permittivity": 5.77, "refractive_index_at_589_nm": 2.57, "refractive_index_at_589_nm_by_polarisation": {"across c": 2.65, "along c": 2.42}, "birefringence_at_long_wavelengths": 0.211, "birefringence_at_589_nm": 0.253, "abbe_number": null, "onset_of_direct_absorption_at_1_per_μm_eV": 2.68, "onset_above_band_gap_eV": 0.15, "onset_of_direct_absorption_at_10_per_μm_eV": 2.98, "direct_absorption_at_589_nm_per_μm": 0, "efficiency_of_an_ideal_solar_cell_0.5_μm_thick_by_direct_absorption_percent": 9.2}, "structure": {"cell": {"a": 5.346, "c": 9.481}, "sites": [["Tl", "2b", 0, 0, 0], ["Fe", "2c", "1/3", "2/3", 0.25], ["Np", "2d", "2/3", "1/3", 0.25], ["O", "12i", 0.0063, 0.3565, 0.1362]], "relaxed_in": "r²SCAN", "starting_structure": "a calculated one from the Alexandria database"}, "ground_state": {"method": "r²SCAN", "program": "dft", "energy_above_hull_meV_per_atom": 54, "magnetic_order": "antiferromagnetic"}, "notes_on_the_results": {"notes": ["Every transition is moved up by 1.38 eV, which makes the least direct gap 2.53 eV, as in HSE06. That is also its band gap.", "The transition across r²SCAN's least direct gap is forbidden or nearly so: its Kane energy 2|p|²/m is under 0.01 eV. The first transition at that point whose mean Kane energy is 1 eV or more lies 2.94 eV higher.", "Some polarisation reaches 1 per μm at 2.63 eV, and at 2.71 eV all of them do, a spread of 0.08 eV. By axis, it is first reached at 2.67 eV across c and 2.69 eV along c.", "Up to 10 eV, the mean ε₂, smoothed by 0.1 eV, has peaks of 2.5 at 3.2 eV, 6.1 at 5.4 eV and 6.5 at 7.1 eV.", "The mean index rises by 0.2072 from 656 to 486 nm, for an Abbe number of 7.6, which doesn't count, since the crystal absorbs at or near those wavelengths.", "Sunlight (AM1.5G) offers 5.9 mA/cm² above the band gap of 2.53 eV, of which a film 500 nm thick on a mirror, with no reflection at its front, absorbs 4.5. With only the radiative loss of a perfect absorber with that gap, a film's efficiency would be 9.2%. That is as uncertain as the absorption near the edge.", "The shift exceeds the gap that it corrects, so the strength of the absorption near the edge is uncertain. Where that absorption is strong, the index is uncertain too, even at long wavelengths. In a magnet one shift for all transitions is crude, and those within an ion's own shell, which colour many such crystals, are missing. Its magnetic order, with its orbitals, has less symmetry than the given structure, and so adds to any difference between polarisations. Domains, or warmth, would average that part out. With Tl and Np, spin–orbit coupling could lower the edge by anything from almost nothing to about 1.2 eV, and no value from this spectrum is corrected for that. If p, d or f levels of Tl and Np form a band edge, spin–orbit coupling mixes them, which can brighten a weak or forbidden transition, though not one that parity forbids, and can shrink the spread between polarisations. r²SCAN misplaces the f levels of Np, so the transitions from or to them are unreliable.", "The order of its spins splits polarisations that the given structure makes alike, so the spread of the onsets is unsure, and the birefringence may owe something to that order.", "The remaining notes are on the crystal's structure and ground state.", "In its magnetic order, a distortion strains the crystal by up to 0.8% and shifts atoms by up to 0.05 Å, which is averaged out in the structure that is given.", "The ground state's band edges weren't searched for again with spin–orbit coupling, so its gap with that may be too wide."]}, "run_times": {"this_property": ["HSE06 single point with band energies, 2 runs (36 atoms, 16 k-points, bands at 5 k-points, spin-polarised): 19 to 31 min each on 16 vCPUs (Intel Xeon).", "PBEsol+U single point, 2 runs (36 atoms, 6 k-points, spin-polarised): 23 s each on 4 vCPUs (Intel Xeon).", "PBEsol+U search for the lowest filling of the orbitals (36 atoms, 6 k-points, spin-polarised, light settings): 83 s on 4 vCPUs (Intel Xeon).", "r²SCAN single point with independent-particle optics, 2 runs (36 atoms, 96 k-points, spin-polarised): 3.1 min (1 k-point for the optics, 114 empty bands) and 58 min (171 empty bands, k·p interpolation between the k-points) on 16 vCPUs (Intel Xeon).", "Together these used 30 vCPU-hours."]}}